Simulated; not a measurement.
{"formula": "MgZr2TiN", "space_group": "P4/mmm", "property": "relaxed structure and formation energy", "method": {"name": "r²SCAN", "program": "dft", "known_error": "On compounds other than oxides and halides in our tests, it missed measured formation enthalpies by 0.06 eV per atom and volumes by 1.6% on average. Its competing phases and elements may have used any of our builds. Put on one zero, their energies agreed within 0.13 meV per atom in nine of ten, but about one magnetic run in fifty ended in another state."}, "notes": ["A learned potential took the relaxation's first steps, and DFT finished it. No distortion of lower symmetry was looked for, except any that an order of spins or orbitals brings, so the crystal may be unstable against one.", "The hull is built from a list of measured and predicted phases of these elements, in the same method. Most of those were relaxed by a learned potential and then loosely by DFT, which in a few left the potential's cell as it was.", "In our tests the cohesive energies of 22 transition metals missed by 0.4 eV per atom on average, and a compound carries its elements' errors in proportion.", "The states at the Fermi level are averaged over about 0.1 eV.", "Our list of phases has no other structure of this formula, so none was compared.", "r²SCAN can give a metal moments that are too large, or that the real one lacks, and can choose the wrong order."], "values": {"formation_energy_eV_per_atom": -0.807, "energy_above_hull_meV_per_atom": 55, "cohesive_energy_eV_per_atom": 5.32, "band_gap_eV": 0.0, "states_at_fermi_level_per_eV_per_atom": 0.5, "unenhanced_sommerfeld_coefficient_mJ_per_K2_per_mol_of_atoms": 1.18, "density_g_per_cm3": 5.19, "volume_Å3_per_atom": 17.19, "magnetic_order": "antiferromagnetic", "kind_of_order_is_decided_in_this_method": true, "net_moment_μB_per_formula_unit": 0.0, "dimensions_of_bonding": 3, "is_polar": false, "nearest_neighbours_Å": {"Ti–N": 2.05, "Zr–N": 2.29, "Mg–Zr": 3.07}, "neighbours": {"Mg": "8 Zr at 3.07 Å and 4 Ti at 3.24 Å [cuboctahedron]", "Zr": "2 N at 2.29 Å (180° apart), 4 Mg at 3.07 Å, 4 Ti at 3.07 Å and 4 Zr at 3.24 Å", "Ti": "2 N at 2.05 Å (180° apart), 8 Zr at 3.07 Å and 4 Mg at 3.24 Å", "N": "2 Ti at 2.05 Å (180° apart) and 4 Zr at 2.29 Å [NTi₂Zr₄ octahedron]"}, "lowest_mixture_of_other_formulas": [{"formula": "ZrTi2N", "space_group": "Cmmm", "share_of_atoms": 0.4, "formation_energy_eV_per_atom": -1.107, "structure_is_from": "Alexandria"}, {"formula": "Zr2N", "space_group": "P4_2/mnm", "share_of_atoms": 0.3, "formation_energy_eV_per_atom": -1.38, "structure_is_from": "the Materials Project"}, {"formula": "MgZr", "space_group": "P4/nmm", "share_of_atoms": 0.2, "formation_energy_eV_per_atom": -0.023, "structure_is_from": "OQMD"}, {"formula": "Mg", "share_of_atoms": 0.1}], "energy_above_that_mixture_meV_per_atom": 55}, "structure": {"cell": {"a": 4.581, "c": 4.097}, "sites": [["Mg", "1a", 0, 0, 0], ["Zr", "2e", 0, 0.5, 0.5], ["Ti", "1c", 0.5, 0.5, 0], ["N", "1d", 0.5, 0.5, 0.5]], "relaxed_in": "r²SCAN", "before_relaxation": {"source": "a calculated one from the Alexandria database", "space_group": "P4/mmm", "cell": {"a": 4.582, "c": 4.133}, "sites": [["Mg", "1a", 0, 0, 0], ["Zr", "2e", 0, 0.5, 0.5], ["Ti", "1c", 0.5, 0.5, 0], ["N", "1d", 0.5, 0.5, 0.5]]}}, "notes_on_the_results": {"notes": ["The formation energy is relative to hcp Mg, ω-Zr (lower in r²SCAN than its usual form), ω-Ti (lower in r²SCAN than its usual form) and N₂ molecules."]}, "run_times": {"relaxation_and_ground_state": ["The learned potential PET-MAD, first guess at the structure, which DFT may not use (5 atoms): 11 s on 4 vCPUs (Intel Xeon).", "r²SCAN single point, 14 runs: from 8 s (5 atoms, 96 k-points, spin-polarised) to 35 s (10 atoms, 288 k-points, spin-polarised, light settings) on 4 vCPUs (AMD EPYC), summing to 3.8 min.", "r²SCAN single point, 3 runs (20 atoms, spin-polarised): from 16 s (144 k-points, light settings) to 26 s (256 k-points) on 16 vCPUs (AMD EPYC), summing to 60 s.", "r²SCAN relaxation (5 atoms, 432 k-points, spin-polarised, 5 steps): 21 s on 4 vCPUs (AMD EPYC).", "r²SCAN relaxation (20 atoms, 256 k-points, spin-polarised, 4 steps): 27 s on 16 vCPUs (AMD EPYC).", "r²SCAN single point, 2 runs (10 atoms, spin-polarised, light settings): 23 s (294 k-points) and 83 s (250 k-points) on 4 vCPUs (AMD EPYC).", "r²SCAN single point with band energies (10 atoms, 512 k-points, bands at 139 k-points, spin-polarised): 26 s on 16 vCPUs (Intel Xeon).", "Together these used 55 vCPU-minutes."]}}